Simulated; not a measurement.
{"formula": "SrCr2PaO8", "space_group": "I-4m2", "property": "magnetic ground state among collinear orders", "method": {"name": "r²SCAN+U (U = 1 eV on Cr)", "program": "dft", "known_error": "On oxides and halides with a U in our tests, it told rightly whether a magnet has a net moment or is an antiferromagnet in 158 of 184, missed measured ordered moments by 0.3 μB on average, and gave an order to 10 of 11 that really have none."}, "notes": ["The moments are spins alone, and a site's is that within a sphere whose radius is about 0.4 of its atom's shortest bond.", "A label such as Cr1 counts that element's sites, in the structure's order.", "The values with spin–orbit coupling rest on a further run, with no atom moved and the spins started along c. All the others leave it out.", "Few compounds of Pa have been made, so a missing competing phase is likelier than usual."], "caution": "Some of these results are doubtful; see the notes after them.", "structure": {"cell": {"a": 7.209, "c": 6.405}, "sites": [["Sr", "2a", 0, 0, 0], ["Cr", "2b", 0, 0, 0.5], ["Cr", "2c", 0, 0.5, 0.25], ["Pa", "2d", 0, 0.5, 0.75], ["O", "8i", 0.1982, 0, 0.3354], ["O", "8i", 0.3289, 0, 0.93]], "relaxed_in": "r²SCAN+U (U = 1 eV on Cr)", "starting_structure": "a calculated one from the Alexandria database"}, "values": {"magnetic_order": "ferrimagnetic", "kind_of_order_is_decided_in_this_method": false, "net_moment_μB_per_formula_unit": 1.0, "magnetisation_T": 0.07, "site_moments_μB": {"Cr1": 1.47, "Cr2": -0.72, "Pa": 0.05}, "with_spin_orbit": {"sizes_of_spin_moments_μB": {"Cr": {"from": 0.72, "to": 1.47}}, "net_spin_moment_μB_per_formula_unit": 1.0}, "without_it_on_the_same_k_points": {"sizes_of_spin_moments_μB": {"Cr": {"from": 0.72, "to": 1.47}}, "net_spin_moment_μB_per_formula_unit": 1.0}, "list_of_orders": [{"order": "spins opposed in 3/4 of the Cr1–Cr2 pairs at 3.94 Å and half of the Cr2–Cr2 pairs at 6.02 Å", "energy_meV_per_magnetic_atom": -4.2}, {"order": "the ground state's order (spins opposed in all of the Cr1–Cr2 pairs at 3.94 Å and none of the Cr2–Cr2 pairs at 6.02 Å)", "energy_meV_per_magnetic_atom": -4.0}, {"order": "spins opposed in half of the Cr1–Cr2 pairs at 3.94 Å and all of the Cr2–Cr2 pairs at 6.02 Å", "energy_meV_per_magnetic_atom": -2.4}, {"order": "parallel spins", "energy_meV_per_magnetic_atom": 0}]}, "ground_state": {"method": "r²SCAN+U", "program": "dft", "energy_above_hull_meV_per_atom": 154}, "notes_on_the_results": {"notes": ["By their coarse meshes of k-points, the list's energies can be several meV off.", "The magnetic order is undecided, since the lowest states are too close to rank with confidence. One of them has opposed spins and no net moment, and the values are for another. Spins are opposed in all of the Cr1–Cr2 pairs at 3.94 Å.", "No state is clearly lower than this one, of those found from 13 collinear starts. The list's distances and energies, per Cr, are from rougher runs with fewer k-points, on the structure relaxed from parallel spins. With the full k-points, and relaxed only where that promised a gain, this state lies 4.0 meV per Cr below parallel spins. Relaxing this order promised next to no gain, so its structure is the one to which the parallel start relaxed. The gap depends on the order: in r²SCAN+U and on the same k-points, another state, with opposed spins and no net moment, has a gap that is 0.30 eV wider. The list leaves out further states, from −2.2 up.", "The electrons with a U may settle in several states, and this is the lowest that a search found in this cell. A run that starts from free atoms' orbitals, with high parallel spins, ends instead in a metal. That lies 9 meV per atom above the lowest state that a search of the orbitals finds, with both on a starting guess that a learned potential had relaxed and DFT hadn't.", "In our tests on oxides of tetravalent or pentavalent Cr, so narrow a gap in r²SCAN with a U was typically a quarter of HSE06's. So it may be several times too narrow, though the only one that we could set against measurement was too wide."]}}